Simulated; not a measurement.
{"formula": "CaRuO4", "space_group": "Pbcn", "property": "surface energy and band edges", "of": {"face": "(1 1 1)", "termination": "half a plane of O, with O at 0.97 Å, half a plane of O at 1.40 Å and 2 O at 1.50 Å beneath it as cut"}, "method": {"name": "r²SCAN on a slab, with HSE06 for the band edges that are marked so", "program": "dft", "known_error": "Magnets with a gap are untested, and on ten faces of other crystals ionisation energies were on average 0.8 eV too low in r²SCAN and 0.4 eV off in HSE06, and up to 1.7 and 1.1 too low."}, "notes": ["The slab was started in the crystal's magnetic order, and no other was tried at the face.", "The band edges are the crystal's own, and leave out the face's states in the gap.", "The moments are sizes, for each element's outermost atoms, however deep those lie. Each is within a sphere whose radius is about 0.4 of its atom's shortest bond, so a change in that bond at the face changes the value by that alone.", "The cut isn't flat, but goes round some atoms.", "The cut breaks 13.2 Ca–O (2.32 to 2.94 Å) and 4.4 Ru–O (2.18 Å) bonds per nm², for the two new faces together.", "The slab's atoms weren't shaken in DFT, so any distortion that orders the orbitals at the face may have been missed. In our tests with a U on six faces whose ions have a choice of orbitals, shaking lowered two surface energies, by 12 and 23%.", "The slab is bare and stoichiometric. A learned potential (PET-OMat) chose its cut and starting positions, from which r²SCAN relaxed it, with its middle held. A reconstruction may have been missed.", "The remaining notes are on the crystal's structure and ground state.", "r²SCAN can choose the wrong magnetic order, or give one to a crystal that really has none."], "caution": "The crystal's structure or ground state is in some doubt; see the notes after the results.", "values": {"surface_energy_J_per_m2": 0.48, "ionisation_energy_eV": 6.26, "electron_affinity_eV": 5.41, "ionisation_energy_hse06_eV": 7.3, "electron_affinity_hse06_eV": 5.18, "gap_at_face_eV": 0.46, "filled_surface_states_above_valence_top_eV": 0.38, "tensile_surface_stress_averaged_over_directions_N_per_m": 1.2, "outer_atoms_move_out_from_slab_middle_A": {"O": -0.31}, "moment_within_spheres_of_topmost_atoms_μB": {"Ru": 0.78}, "their_moment_within_spheres_in_the_crystal_μB": {"Ru": 0.84}}, "structure": {"cell": {"a": 5.239, "b": 12.071, "c": 4.989}, "sites": [["Ca", "4c", 0, 0.1454, 0.25], ["Ru", "4c", 0, 0.4151, 0.25], ["O", "8d", 0.2172, 0.4659, 0.514], ["O", "8d", 0.1938, 0.3124, 0.0898]], "relaxed_in": "r²SCAN", "starting_structure": "a calculated one from the Open Quantum Materials Database", "slab": {"atoms": 144, "thickness_A": 20.8, "surface_cell": {"a": 7.23, "b": 13.06, "gamma": 105.3}}}, "ground_state": {"method": "r²SCAN", "program": "dft", "energy_above_hull_meV_per_atom": 3, "magnetic_order": "antiferromagnetic"}, "notes_on_the_results": {"notes": ["The remaining notes are on the crystal's structure and ground state.", "Without a U, the gap in r²SCAN of a compound with moments on an open d shell can be several times too narrow.", "The ground state leaves out spin–orbit coupling, which is strong on Ru, and can change or remove the moments, and with them the order and any gap."]}, "run_times": {"this_property": ["The learned potential PET-OMat, first guess at the structure, which DFT may not use (24 atoms): 9 s on 4 vCPUs (Intel Xeon).", "The learned potential PET-OMat, screening and relaxations of candidate slabs, 3 runs (at most 96 atoms): from 57 s (1 face) to 8.2 min (12 faces) on 16 vCPUs (AMD EPYC), summing to 12 min.", "r²SCAN relaxation in a fixed cell, 8 runs (spin-polarised, cell with vacuum): from 42 s (24 atoms, 25 k-points, 6 steps) to 8.2 min (120 atoms, 10 k-points, 7 steps) on 16 vCPUs (AMD EPYC), summing to 41 min.", "r²SCAN single point, 15 runs (spin-polarised): from 21 s (24 atoms, 16 k-points, cell with vacuum) to 7.5 min (144 atoms, 12 k-points, cell with vacuum) on 16 vCPUs (AMD EPYC), summing to 35 min.", "r²SCAN single point with band energies, 5 runs (spin-polarised): from 15 s (24 atoms, 64 k-points, bands at 1 k-point) to 15 min (144 atoms, 12 k-points, bands at 17 k-points, cell with vacuum) on 16 vCPUs (AMD EPYC), summing to 37 min.", "r²SCAN single point with band energies (24 atoms, 24 k-points, bands at 1 k-point, spin-polarised): 34 s on 4 vCPUs (AMD EPYC).", "HSE06 single point with band energies (24 atoms, 24 k-points, bands at 5 k-points, spin-polarised): 1.8 min on 16 vCPUs (AMD EPYC).", "HSE06 single point (96 atoms, 6 k-points, spin-polarised, cell with vacuum): 17 min on 16 vCPUs (AMD EPYC).", "HSE06 single point (24 atoms, 16 k-points, spin-polarised, cell with vacuum): 16 min on 16 vCPUs (AMD EPYC).", "HSE06 single point, 2 runs (72 atoms, 8 k-points, spin-polarised, cell with vacuum): 97 min to 1.9 h each on 32 vCPUs (AMD EPYC).", "Together these used 154 vCPU-hours.", "These runs were for 4 cuts of its faces together."]}}